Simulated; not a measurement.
{"formula": "CaHfGeO5", "space_group": "C2/c", "property": "effective masses", "method": {"name": "r²SCAN without spin–orbit coupling or phonons, as the bare bands' conductivity masses, averaged over each edge's carriers at 300 K", "program": "The DFT code and BoltzTraP2 26.3.1", "known_error": "In our tests against HSE06 with spin–orbit coupling, r²SCAN's mean masses were 8% off for the electrons of 12 semiconductors and 13% off for the holes of nine, which were mostly too light."}, "notes": ["A carrier's mass is the harmonic mean over directions.", "The distance to the next band is the least at one k-point, among the states within 0.1 eV of the edge.", "The remaining notes are on the crystal's structure and ground state.", "The gap in r²SCAN is typically 20 to 30% too narrow, by our tests."], "structure": {"cell": {"a": 6.829, "b": 9.104, "c": 7.44, "beta": 113.41}, "sites": [["Ca", "4e", 0, 0.3295, 0.25], ["Hf", "4a", 0, 0, 0], ["Ge", "4e", 0, 0.6788, 0.25], ["O", "4e", 0, 0.0838, 0.25], ["O", "8f", 0.1112, 0.2104, 0.6212], ["O", "8f", 0.1796, 0.4425, 0.9179]], "relaxed_in": "r²SCAN", "starting_structure": "a calculated one from the Alexandria database"}, "values": {"electron_mass_mₑ": 0.46, "electron_masses_by_direction_mₑ": {"along b": 0.42, "at 19° from the normal to the bc plane": 0.46, "at 19° from c": 0.53}, "electron_density_of_states_mass_mₑ": 0.46, "effective_density_of_conduction_states_at_300_K_per_cm3": 7.7e+18, "conduction_bottom_at": "Γ", "distance_to_the_next_conduction_band_eV": 0.85, "hole_mass_mₑ": 1.3, "hole_masses_by_direction_mₑ": {"along c": 0.45, "along b": 15, "normal to the bc plane": 18}, "hole_density_of_states_mass_mₑ": 3.7, "effective_density_of_valence_states_at_300_K_per_cm3": 1.8e+20, "valence_top_at": "Γ", "distance_to_the_next_valence_band_eV": 0.06}, "ground_state": {"method": "r²SCAN", "program": "dft", "energy_above_hull_meV_per_atom": 0, "magnetic_order": "none"}, "run_times": {"this_property": ["r²SCAN single point with band energies, 5 runs (16 atoms, 45 k-points): from 9 s (bands at 88 k-points) to 24 s (bands at 320 k-points) on 16 vCPUs (AMD EPYC), summing to 99 s.", "BoltzTraP2, band interpolation and Boltzmann transport (16 atoms, 5 bands, 606 irreducible k-points): 7 s on 4 vCPUs (AMD EPYC).", "Together these used 27 vCPU-minutes."]}}